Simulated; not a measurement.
{"formula": "Mg6PdBi3", "space_group": "P2_1/m", "property": "relaxed structure and formation energy", "method": {"name": "r²SCAN+rVV10", "program": "dft"}, "notes": ["DFT took every step of the relaxation. No distortion of lower symmetry was looked for, except any that an order of spins or orbitals brings, so the crystal may be unstable against one.", "The hull is built from a list of measured and predicted phases of these elements, in the same method. Most of those were relaxed by a learned potential and then loosely by DFT, which in a few left the potential's cell as it was.", "In our tests the cohesive energies of 22 transition metals missed by 0.4 eV per atom on average, and a compound carries its elements' errors in proportion.", "Without spin–orbit coupling, which lowers free atoms of Tl, Pb, Bi and Po, the cohesive energy is too high.", "The states at the Fermi level are averaged over about 0.1 eV.", "A label such as Mg1 counts that element's sites, in the structure's order.", "Our list of phases has no other structure of this formula, so none was compared."], "caution": "Some of these results are doubtful; see the notes after them.", "structure": {"cell": {"a": 9.745, "b": 4.478, "c": 12.404, "beta": 108.35}, "sites": [["Mg", "2e", 0.0666, 0.25, 0.4472], ["Mg", "2e", 0.1384, 0.25, 0.7004], ["Mg", "2e", 0.3795, 0.25, 0.5796], ["Mg", "2e", 0.6353, 0.25, 0.1942], ["Mg", "2e", 0.7254, 0.25, 0.6082], ["Mg", "2e", 0.8944, 0.25, 0.0541], ["Pd", "2e", 0.7835, 0.25, 0.4112], ["Bi", "2e", 0.4264, 0.25, 0.3193], ["Bi", "2e", 0.5676, 0.25, 0.938], ["Bi", "2e", 0.9406, 0.25, 0.8311]], "relaxed_in": "r²SCAN+rVV10", "before_relaxation": {"source": "a calculated one from the Alexandria database", "space_group": "P2_1/m", "cell": {"a": 9.889, "b": 4.481, "c": 12.527, "beta": 108.53}, "sites": [["Mg", "2e", 0.0765, 0.25, 0.451], ["Mg", "2e", 0.1238, 0.25, 0.706], ["Mg", "2e", 0.3764, 0.25, 0.609], ["Mg", "2e", 0.6407, 0.25, 0.1918], ["Mg", "2e", 0.7009, 0.25, 0.5839], ["Mg", "2e", 0.9012, 0.25, 0.0651], ["Pd", "2e", 0.7933, 0.25, 0.4054], ["Bi", "2e", 0.4149, 0.25, 0.3103], ["Bi", "2e", 0.571, 0.25, 0.9385], ["Bi", "2e", 0.9102, 0.25, 0.8261]]}}, "values": {"formation_energy_eV_per_atom": -0.237, "energy_above_hull_meV_per_atom": 141, "cohesive_energy_eV_per_atom": 2.54, "band_gap_eV": 0.0, "states_at_fermi_level_per_eV_per_atom": 0.19, "unenhanced_sommerfeld_coefficient_mJ_per_K2_per_mol_of_atoms": 0.44, "density_g_per_cm3": 5.68, "volume_Å3_per_atom": 25.69, "magnetic_order": "none", "formation_energy_with_spin_orbit_eV_per_atom": -0.23, "band_gap_with_spin_orbit_eV": 0.0, "states_at_fermi_level_with_spin_orbit_per_eV_per_atom": 0.19, "dimensions_of_bonding": 3, "is_polar": false, "nearest_neighbours_Å": {"Mg–Pd": 2.62, "Mg–Bi": 2.86}, "neighbours": {"Mg1": "3 Pd (1 at 2.65 and 2 at 2.94 Å) and 8 Mg at 2.97 to 3.24 Å", "Mg2": "2 Pd at 2.86 Å, 1 Bi at 2.88 Å and 6 Mg at 3.00 to 3.17 Å", "Mg3": "2 Pd at 2.77 Å, 3 Bi (2 at 2.95 and 1 at 3.40 Å) and 5 Mg (1 at 2.97, 3 at 3.16 and 1 at 3.28 Å)", "Mg4": "1 Pd at 2.62 Å, 4 Bi (1 at 2.92, 1 at 3.04 and 2 at 3.09 Å) and 3 Mg (2 at 3.13 and 1 at 3.49 Å)", "Mg5": "1 Pd at 2.68 Å, 3 Bi (1 at 2.90 and 2 at 2.97 Å) and 5 Mg (2 at 3.16, 2 at 3.24 and 1 at 3.28 Å)", "Mg6": "4 Bi (2 at 2.86, 1 at 2.94 and 1 at 3.05 Å) and 3 Mg (1 at 3.49 and 2 at 3.58 Å)", "Pd": "9 Mg at 2.62 to 2.94 Å and 1 Bi at 3.30 Å", "Bi1": "6 Mg (5 at 2.92 to 2.97 and 1 at 3.40 Å) and 1 Pd at 3.30 Å [1 more Mg at 3.84 Å]", "Bi2": "4 Mg (1 at 3.04, 1 at 3.05 and 2 at 3.09 Å) and 2 Bi at 3.22 Å", "Bi3": "5 Mg at 2.86 to 2.94 Å"}, "lowest_mixture_of_other_formulas": [{"formula": "Mg3Bi2", "space_group": "P-3m1", "share_of_atoms": 0.75, "formation_energy_eV_per_atom": -0.31, "structure_is_from": "the Materials Project"}, {"formula": "Mg2Pd", "space_group": "Fd-3m", "share_of_atoms": 0.15, "formation_energy_eV_per_atom": -0.505, "structure_is_from": "the Materials Project"}, {"formula": "MgPd", "space_group": "Pm-3m", "share_of_atoms": 0.1, "formation_energy_eV_per_atom": -0.696, "structure_is_from": "the Materials Project"}], "energy_above_that_mixture_meV_per_atom": 141, "lower_form_from_a_second_start": {"space_group": "P2_1/m", "cell": {"a": 9.656, "b": 4.468, "c": 12.443, "beta": 114.58}, "sites": [["Mg", "2e", 0.0437, 0.25, 0.4285], ["Mg", "2e", 0.2065, 0.25, 0.6789], ["Mg", "2e", 0.3949, 0.25, 0.5373], ["Mg", "2e", 0.748, 0.25, 0.1669], ["Mg", "2e", 0.766, 0.25, 0.6492], ["Mg", "2e", 0.8389, 0.25, -0.0429], ["Pd", "2e", 0.7661, 0.25, 0.4273], ["Bi", "2e", 0.4218, 0.25, 0.2983], ["Bi", "2e", 0.5131, 0.25, 0.9136], ["Bi", "2e", 1.0595, 0.25, 0.8611]]}}, "notes_on_the_results": {"notes": ["The values with spin–orbit coupling rest on a further run, with no atom moved. All the others leave it out. The coupling's change in the states at the Fermi level is only rough, above all near a band's edge, since its tetrahedra aren't corrected for the bands' curvature.", "Started from a learned potential's guess instead, DFT relaxes the crystal into another form, with space group P2_1/m and 24.41 Å³ per atom, which is 18 meV per atom lower, and which the energy above the hull doesn't count.", "Neighbours in that form: Mg1 has 3 Pd (1 at 2.67 and 2 at 2.97 Å) and 9 Mg at 2.85 to 3.32 Å. Mg2 has 2 Pd at 2.66 Å, 6 Mg at 2.85 to 3.15 Å and 2 Bi at 3.13 and 3.18 Å. Mg3 has 2 Pd at 2.86 Å, 7 Mg at 3.01 to 3.40 Å and 3 Bi (2 at 3.05 and 1 at 3.09 Å). Mg4 has 4 Mg (2 at 2.86, 1 at 3.08 and 1 at 3.32 Å), 5 Bi (3 at 3.02 and 2 at 3.20 Å) and 1 Pd at 3.17 Å. Mg5 has 1 Pd at 2.76 Å, 3 Bi (1 at 2.96 and 2 at 3.11 Å) and 6 Mg at 3.13 to 3.60 Å. Mg6 has 4 Bi (1 at 2.84, 1 at 2.96 and 2 at 3.04 Å) and 4 Mg (1 at 3.08, 1 at 3.60 and 2 at 3.61 Å). Pd has 9 Mg at 2.66 to 3.17 Å and 1 Bi at 3.03 Å. Bi1 has 1 Pd at 3.03 Å and 5 Mg (2 at 3.05, 1 at 3.09 and 2 at 3.11 Å). Bi2 has 5 Mg at 2.96 to 3.20 Å and 2 Bi at 3.18 Å. Bi3 has 7 Mg at 2.84 to 3.13 Å.", "The other values and the later notes are of the crystal, and not of that form.", "The formation energy is relative to hcp Mg, fcc Pd (ferromagnetic in r²SCAN+rVV10, unlike the real metal; the moments lower that metal by about 10 meV per Pd atom) and rhombohedral Bi.", "No moments survive from a start with parallel spins.", "Its electrons could fill whole bands, but these overlap the next by at least 1.41 eV."], "on_the_method": {"known_error": "On compounds with a large volume per atom in our tests, it missed measured formation enthalpies by 0.06 eV per atom and volumes by 1.7% on average. Its competing phases and elements may have used any of our builds. Put on one zero, their energies agreed within 0.13 meV per atom in nine of ten, but about one magnetic run in fifty ended in another state."}}, "run_times": {"relaxation_and_ground_state": ["The learned potential PET-MAD, first guess at the structure, which DFT may not use (20 atoms): 13 s on 4 vCPUs (AMD EPYC).", "r²SCAN+rVV10 single point, 8 runs (20 atoms): from 10 s (70 k-points, light settings) to 31 s (192 k-points) on 16 vCPUs (Intel Xeon), summing to 2.6 min.", "r²SCAN+rVV10 relaxation, 4 runs (20 atoms): from 21 s (30 k-points, 6 steps) to 2.7 min (192 k-points, 7 steps) on 16 vCPUs (Intel Xeon), summing to 4.7 min.", "r²SCAN+rVV10 single point with band energies (20 atoms, 96 k-points, bands at 140 k-points): 79 s on 16 vCPUs (Intel Xeon).", "r²SCAN+rVV10 single point with density of states (20 atoms, 48 k-points, 384-point k-mesh for the density of states): 40 s on 16 vCPUs (Intel Xeon).", "r²SCAN+rVV10+SOC single point with density of states (20 atoms, 48 k-points, 384-point k-mesh for the density of states): 3.2 min on 16 vCPUs (Intel Xeon).", "Together these used 3.3 vCPU-hours."]}}